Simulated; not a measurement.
{"series": "Permittivity and gap: perovskite SrTiO₃ with 2 Na for Sr and 2 M for Ti in 8 formula units, with its cations in a quasi-random order, stress-free", "what_changes": "M", "about": "These values are gathered from the members' own records, and the series may have further members that aren't given here. A pair of members is compared in the methods that have both. The methods disagree on it if two put it in opposite orders, each by more than any stated margin, and it's otherwise too close to tell if one is within that margin. Signs are counted likewise. A percentage is null where the mean size is within the margin. Agreement between methods doesn't show that they're right.", "quantities": [{"quantity": "1000 over the mean static permittivity", "methods_and_checks": ["DFT in VASP at 0 K, in small ordered cells, from structures that the learned potential PET-MAD proposed. Each functional has its own relaxations. A ferroelectric cell's permittivity is that of one frozen domain. So a dopant or strain that makes it more polar can lower it here, and yet raise it at room temperature, by bringing the Curie point nearer. No such permittivity has a check against measurements. Of the checks against measurements that bear on such cells, r²SCAN+rVV10 passed 2 and missed 3, as the members' records say. It missed the check of changes with doping and alloying. A doped cell is one arrangement in one shape of cell, either of which can decide the sign of a change. Undoped SrTiO₃ is slightly ferroelectric here in r²SCAN+rVV10 and PBEsol, but not in the LDA, so a change that undoes this can raise its permittivity. The real crystal isn't polar even when cold, because of its ions' quantum motion, which is left out here."], "members": [{"member": "Nb", "note": "As the cell repeats, its added Na and Nb atoms form endless rows of sites under 4 Å apart. By formal charges, its ions' shifts give a polarisation in µC/cm² of 15.5 in r²SCAN+rVV10, 16.6 in PBEsol and 12.7 in the LDA. Its own record lists a doubt.", "r²SCAN+rVV10": 5.5, "PBEsol": 5.7, "LDA": 6.0}, {"member": "Ta", "note": "As the cell repeats, its added Na and Ta atoms form endless rows of sites under 4 Å apart. By formal charges, its ions' shifts give a polarisation in µC/cm² of 14.1 in r²SCAN+rVV10, 15.1 in PBEsol and 12.1 in the LDA. Its own record lists a doubt.", "r²SCAN+rVV10": 9.4, "PBEsol": 9.4, "LDA": 8.6}], "agreement": {"margin": 0.3, "all methods": {"on_each_member's_sign": {"agree": 2, "disagree": 0}, "on_each_pair's_order": {"agree": 1, "disagree": 0}}, "PBEsol against r²SCAN+rVV10": {"on_each_member's_sign": {"agree": 2, "disagree": 0}, "on_each_pair's_order": {"agree": 1, "disagree": 0}, "mean_difference": 0.1, "mean_absolute_difference_as_percent_of_the_mean_size": 1.3, "mean_absolute_difference_in_changes_between_members_as_percent_of_their_mean_size": 5.1}, "LDA against r²SCAN+rVV10": {"on_each_member's_sign": {"agree": 2, "disagree": 0}, "on_each_pair's_order": {"agree": 1, "disagree": 0}, "mean_difference": -0.15, "mean_absolute_difference_as_percent_of_the_mean_size": 8.7, "mean_absolute_difference_in_changes_between_members_as_percent_of_their_mean_size": 33.3}}}, {"quantity": "the permittivity between fields of ±1 MV/cm along the most polarisable axis", "methods_and_checks": ["DFT in VASP at 0 K, in small ordered cells, from structures that the learned potential PET-MAD proposed. Each functional has its own relaxations. Of the checks against measurements that bear on such cells, r²SCAN+rVV10 passed none and missed 1, as the members' records say. A doped cell is one arrangement in one shape of cell, either of which can decide the sign of a change."], "members": [{"member": "Nb", "note": "As the cell repeats, its added Na and Nb atoms form endless rows of sites under 4 Å apart. The field switches it in every functional. Its own record lists a doubt.", "r²SCAN+rVV10": 229.0, "PBEsol": 240.0, "LDA": 228.0}, {"member": "Ta", "note": "As the cell repeats, its added Na and Ta atoms form endless rows of sites under 4 Å apart. The field switches it in PBEsol. Its own record lists a doubt.", "r²SCAN+rVV10": 187.0, "PBEsol": 200.0, "LDA": 179.0}], "agreement": {"margin": 6.8, "all methods": {"on_each_member's_sign": {"agree": 2, "disagree": 0}, "on_each_pair's_order": {"agree": 1, "disagree": 0}}, "PBEsol against r²SCAN+rVV10": {"on_each_member's_sign": {"agree": 2, "disagree": 0}, "on_each_pair's_order": {"agree": 1, "disagree": 0}, "mean_difference": 12.0, "mean_absolute_difference_as_percent_of_the_mean_size": 5.8, "mean_absolute_difference_in_changes_between_members_as_percent_of_their_mean_size": 4.8}, "LDA against r²SCAN+rVV10": {"on_each_member's_sign": {"agree": 2, "disagree": 0}, "on_each_pair's_order": {"agree": 1, "disagree": 0}, "mean_difference": -4.5, "mean_absolute_difference_as_percent_of_the_mean_size": 2.2, "mean_absolute_difference_in_changes_between_members_as_percent_of_their_mean_size": 16.7}}}, {"quantity": "the gap, in eV", "methods_and_checks": ["DFT in VASP at 0 K, in small ordered cells, from structures that the learned potential PET-MAD proposed. Each functional has its own relaxations, but for the hybrids and any G₀W₀, which are on the r²SCAN+rVV10 structures. Of the checks against measurements that bear on such cells, HSE06 passed 1 and missed none, as the members' records say. A doped cell is one arrangement in one shape of cell, either of which can decide the sign of a change."], "members": [{"member": "Nb", "note": "As the cell repeats, its added Na and Nb atoms form endless rows of sites under 4 Å apart. Its own record lists a doubt.", "r²SCAN+rVV10": 2.41, "PBEsol": 2.05, "LDA": 1.99, "HSE06": 3.45, "dielectric-dependent hybrid": 3.49}, {"member": "Ta", "note": "As the cell repeats, its added Na and Ta atoms form endless rows of sites under 4 Å apart. Its own record lists a doubt.", "r²SCAN+rVV10": 2.54, "PBEsol": 2.16, "LDA": 2.1, "HSE06": 3.65, "dielectric-dependent hybrid": 3.7}], "agreement": {"margin": 0.02, "all methods": {"on_each_member's_sign": {"agree": 2, "disagree": 0}, "on_each_pair's_order": {"agree": 1, "disagree": 0}}, "PBEsol against r²SCAN+rVV10": {"on_each_member's_sign": {"agree": 2, "disagree": 0}, "on_each_pair's_order": {"agree": 1, "disagree": 0}, "mean_difference": -0.37, "mean_absolute_difference_as_percent_of_the_mean_size": 14.9, "mean_absolute_difference_in_changes_between_members_as_percent_of_their_mean_size": 15.4}, "LDA against r²SCAN+rVV10": {"on_each_member's_sign": {"agree": 2, "disagree": 0}, "on_each_pair's_order": {"agree": 1, "disagree": 0}, "mean_difference": -0.43, "mean_absolute_difference_as_percent_of_the_mean_size": 17.4, "mean_absolute_difference_in_changes_between_members_as_percent_of_their_mean_size": 15.4}, "HSE06 against r²SCAN+rVV10": {"on_each_member's_sign": {"agree": 2, "disagree": 0}, "on_each_pair's_order": {"agree": 1, "disagree": 0}, "mean_difference": 1.07, "mean_absolute_difference_as_percent_of_the_mean_size": 43.4, "mean_absolute_difference_in_changes_between_members_as_percent_of_their_mean_size": 53.8}, "dielectric-dependent hybrid against r²SCAN+rVV10": {"on_each_member's_sign": {"agree": 2, "disagree": 0}, "on_each_pair's_order": {"agree": 1, "disagree": 0}, "mean_difference": 1.12, "mean_absolute_difference_as_percent_of_the_mean_size": 45.3, "mean_absolute_difference_in_changes_between_members_as_percent_of_their_mean_size": 61.5}}}]}